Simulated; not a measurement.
{"step": "CH3C(CH2)CH3* → CH3C(CH2)CH2* + H*", "face": "Ni₂Al₃(10-11)", "about": "Part of a network of reactions for the thermal atomic layer deposition of Ni2Al3 on itself. The slab was cut from the crystal at rev-vdW-DF2's lattice (a = 4.023, c = 4.895 Å), and is 8.5 Å thick, with its lowest 56% of atoms held and Al outermost. In rev-vdW-DF2 it had the lowest surface energy of 27 endings of 9 low-index faces that aren't polar, each in its smallest cell, at chemical potentials midway between those of the film's equilibria with its two neighbouring solids. In rev-vdW-DF2's tests of this slab with Cl, CO and an adatom, a finer k-mesh than the energies' moved an energy of adsorption by up to 0.01 eV (0.9%), a wider cell (where the site was the same) by 0.01 eV (0.9%), and more held layers by 0.04 eV (2.9%), where the percentages are of those energies' mean size.", "method": "Plane-wave PAW DFT in our DFT code. rev-vdW-DF2 made the structures and vibrations, from starts that learned potentials proposed, and r²SCAN+rVV10, optB88-vdW and RPBE are single points on those structures. optB88-vdW is close kin to rev-vdW-DF2, so their agreement shows little, and RPBE has no dispersion, so it binds large fragments too weakly. A star marks what is adsorbed. Each fragment is alone in its cell on a clean face, where a film that grows is crowded and rough. Energies are electronic, with no zero-point energy unless they say so. The slab is Al60Ni30, with its lowest 50 atoms held, in a cell of 1.21 nm² by 25 Å, with a dipole correction. Its k-mesh is 2×2 shifted for structures and 3×3 for energies, which are extrapolated from a Gaussian smearing of 0.2 eV. Each energy had a search for lower electronic states. rev-vdW-DF2's also tested for a magnet, and the other methods have spin only where it found one. Wavenumbers are with the slab held still, so by the reduced mass the stretch of a bond to one of its atoms is too low, by up to about half where that atom is much the lighter. Reactants and products are each at their lowest found, and apart, from runs that aren't among those timed here. Free molecules and solids were relaxed in rev-vdW-DF2 too, in cells and meshes of their own, and each method has one cutoff for them and the slab. Atoms count as bonded within 1.22 times the sum of their covalent radii plus 0.1 Å, and hollows of different stacking aren't told apart.", "search": "The learned potential PET-MAD began 18 scans and 40 guesses with the bonds half made, and refined the lowest, which it also tried at 24 other places. Another learned potential climbed from 32 copies of the lowest tops. DFT tried 4 of the lowest paths, and a lower one may exist. Moves between sites and conformers are taken to be faster than the step. One calculator jumped between all these structures, which is the likely cause of any warning on its trajectory's energy.", "known_errors": ["Against 15 barriers of small molecules on Ru, Rh, Ir and NiAl, derived from measurements (three are those of functionals that match molecular beams, one of them RPBE), the mean absolute error was 0.41 eV (46% of the mean size) in rev-vdW-DF2, 0.50 (55%) in r²SCAN+rVV10, 0.35 (39%) in optB88-vdW and 0.16 (18%) in RPBE. On average rev-vdW-DF2 put the 7 from the gas 0.56 eV (77%) too low, the 5 splittings on the surface 0.29 eV (31%) too low and the 3 recombinations 0.28 eV (22%) too high. In rev-vdW-DF2, 29 differences between them of over 0.2 eV (0.87 on average) were 58% off, and 86% had the right sign. So rev-vdW-DF2 missed our pass mark (0.2 eV and 25%, with differences under 50% off and 85% right in sign). RPBE met it. Trends between faces are barely tested. No measured case had a halogen, a precursor or a large ligand, or was on Mo or a silicide.", "A random 162 steps were searched again on PET-MAD alone, about three times as hard and from another seed. In rev-vdW-DF2 its top was over 0.1 eV lower (about 14% of a typical barrier) in 24, and that much higher in 11. Only 10 of the lower ones were converged saddles that lead to the products, and those were at most 0.5 eV lower.", "As a test of the program alone, VASP made r²SCAN+rVV10 single points on the same structures for 1099 steps of smaller fragments without spin. Its barriers differed from our DFT code's by a mean 0.004 eV (0.6% of their mean size), and by at most 0.03."], "outcome": "The top is a saddle that was converged on DFT's forces, with a negative curvature along its mode. DFT relaxations from its two sides gave the structures before and after it. Those could stop at 0.05 eV/Å, so either may be a shelf and no true minimum.", "top_above_the_reactants_eV": {"rev-vdW-DF2": 1.19, "r²SCAN+rVV10": 1.25, "optB88-vdW": 1.18, "RPBE": 1.24, "range": "0.07 eV, 6% of their mean size (0.07 eV without RPBE)"}, "top_above_the_free_molecule_eV": {"rev-vdW-DF2": -0.3, "r²SCAN+rVV10": -0.3, "optB88-vdW": -0.37, "RPBE": 0.6, "range": "0.97 eV, 247% of their mean size (0.07 eV without RPBE)", "signs": "differ, but only by RPBE's"}, "reaction_energy_eV": {"rev-vdW-DF2": -0.11, "r²SCAN+rVV10": -0.09, "optB88-vdW": -0.17, "RPBE": -0.05, "range": "0.12 eV, 114% of their mean size (0.08 eV without RPBE)", "signs": "agree"}, "rates": {"about": "By transition-state theory, at kT/h over the highest in free energy of the top and the two sides, with no tunnelling, diffusion or count of equivalent paths. Where two fragments meet, a constant is per site, and is to be multiplied by both coverages. The adsorbate's atoms vibrate harmonically on a rigid slab, with imaginary modes and those under 50 cm⁻¹ raised to that, which understates the entropy of what is loosely bound.", "°C": [200, 300, 400], "forward": {"rev-vdW-DF2_zero_point_change_to_the_top_eV": -0.14, "rev-vdW-DF2_prefactor_over_the_top_at_300_°C_per_s": "7.6e+12", "log10_rate_constant_per_s": {"rev-vdW-DF2": [1.7, 3.7, 5.1], "r²SCAN+rVV10": [1.0, 3.1, 4.6], "optB88-vdW": [1.7, 3.7, 5.2], "RPBE": [1.1, 3.3, 4.7], "range": [0.7, 0.6, 0.6], "range_without_RPBE": [0.7, 0.6, 0.6]}}, "backward": {"rev-vdW-DF2_zero_point_change_to_the_top_eV": 0.0, "rev-vdW-DF2_prefactor_over_the_top_at_300_°C_per_s": "2.0e+13", "log10_rate_constant_per_s": {"rev-vdW-DF2": [-0.6, 1.8, 3.6], "r²SCAN+rVV10": [-1.1, 1.4, 3.2], "optB88-vdW": [-1.2, 1.3, 3.2], "RPBE": [-0.5, 1.9, 3.7], "range": [0.7, 0.6, 0.5], "range_without_RPBE": [0.6, 0.5, 0.4]}}, "from_the_gas": {"about": "Of an ideal gas that is trapped at every collision, and then either leaves or takes this step, on 15 sites a nm².", "collisions_per_site_and_s_at_10_Pa": [11000.0, 9800.0, 9000.0], "log10_chance_per_collision": {"rev-vdW-DF2": [-0.5, -1.1, -1.5], "r²SCAN+rVV10": [-0.5, -1.1, -1.5], "optB88-vdW": [-0.1, -0.5, -0.9], "RPBE": [-9.8, -8.9, -8.1], "range": [9.7, 8.4, 7.2], "range_without_RPBE": [0.4, 0.6, 0.6]}}}, "in_rev-vdW-DF2": {"apart": {"CH3C(CH2)CH3*": "C to 1 Al (×2)", "CH3C(CH2)CH2*": "C to 1 Al (×3)", "H*": "H to 1 Al"}, "along_the_path": {"before": {"eV_against_the_top_on_the_structures_mesh": -1.15, "parting_C5–H7_Å": 1.11, "bonded": "C to 1 Al (×2)"}, "top": {"eV_against_the_top_on_the_structures_mesh": 0.0, "parting_C5–H7_Å": 1.74, "bonded": "C to 1 Al (×2); H to 1 Al"}, "after": {"eV_against_the_top_on_the_structures_mesh": -1.2, "parting_C5–H7_Å": 3.02, "bonded": "C to 1 Al (×2); H to 1 Al"}}, "at_the_top": {"bonds_to_the_slab_Å": {"C1–Al(s)": [2.04], "C4–Al(s)": [2.44], "H7–Al(s)": [1.67]}, "own_bonds_Å": {"C1–C4": 1.52, "C4–C5": 1.4, "C4–C9": 1.52}, "bader_charge_e": -1.44, "bader_charges_e": {"C1": -0.6, "C4": -0.26, "C5": -0.04, "C9": 0.03}, "work_function_eV": {"clean": 3.87, "with_it": 3.67}, "largest_move_of_a_slab_atom_Å": 0.34, "wavenumbers_cm-1": "680i 76 92 118 194 253 267 337 384 406 497 537 590 772 839 896 973 983 1005 1039 1063 1219 1321 1348 1383 1406 1429 1444 1562 2881 2908 2925 2958 2998 3022 3111", "structure_Å": "C1 0.00 0.00 2.20; H2 -1.05 0.07 2.53; H3 0.57 0.74 2.79; C4 0.53 -1.40 2.45; C5 1.86 -1.55 2.84; H6 2.18 -2.48 3.32; H7 3.14 -1.79 1.69; H8 2.46 -0.67 3.07; C9 -0.47 -2.41 3.02; H10 -1.41 -2.44 2.44; H11 -0.06 -3.43 3.06; H12 -0.75 -2.09 4.04; Al(s) 0.06 0.53 0.24; Al(s) 0.72 -2.29 0.19; Al(s) 3.57 -1.46 0.11"}}, "notes": ["No barrier was sought between the gas and its adsorbed state."], "run_times": ["a search for a fragment's poses with the learned potential PET-MAD (102 atoms): 766 s on 16 vCPUs (Intel Xeon).", "a search for a step's saddles with the learned potential PET-MAD (102 atoms): 1,089 s on 16 vCPUs (Intel Xeon).", "rev-vdW-DF2 search for a saddle and its ends in our DFT code, with the learned potential PET-MAD choosing the steps, 2 runs (102 atoms): 1,267 to 2,040 s each on 16 vCPUs (Intel Xeon).", "rev-vdW-DF2 relaxation of a slab in our DFT code (90 atoms): 31 s on 16 vCPUs (AMD EPYC).", "rev-vdW-DF2 single point on a slab in our DFT code, with a search for lower electronic states, 3 runs (90 to 102 atoms): 43 to 650 s each on 16 vCPUs (AMD EPYC, Intel Xeon).", "r²SCAN+rVV10 single point on a slab in our DFT code, with a search for lower electronic states, 2 runs (90 to 102 atoms): 135 to 293 s each on 16 vCPUs (AMD EPYC).", "optB88-vdW single point on a slab in our DFT code, with a search for lower electronic states, 2 runs (90 to 102 atoms): 32 to 141 s each on 16 vCPUs (AMD EPYC, Intel Xeon).", "RPBE single point on a slab in our DFT code, with a search for lower electronic states, 2 runs (90 to 102 atoms): 42 to 54 s each on 16 vCPUs (AMD EPYC, Intel Xeon).", "searches for saddles and their ends with a learned potential, and not DFT (102 atoms): 13 s on one shared H100.", "rev-vdW-DF2 force constants of an adsorbate by finite differences in our DFT code, 2 runs (102 atoms): 1,441 to 1,644 s each on 16 vCPUs (Intel Xeon)."]}